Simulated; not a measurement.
{"series": "HfO2 with 4 X on cation sites and 4 Nb on cation sites, in a cell of 32 formula units, stress-free", "what_changes": "the element X", "about": "These values are gathered from the members' own records, and the series may have further members that aren't given here. A pair of members is compared in the methods that have both. The methods disagree on it if two put it in opposite orders, each by more than any stated margin, and it's otherwise too close to tell if one is within that margin. Signs are counted likewise. A percentage is null where the mean size is within the margin. Agreement between methods doesn't show that they're right.", "quantities": [{"quantity": "the monoclinic (P2₁/c) phase's energy over the polar phase's, in meV per formula unit"}, {"quantity": "the tetragonal (P4₂/nmc) phase's energy over the polar phase's, in meV per formula unit"}, {"quantity": "the polar phase's gap, in eV", "methods_and_checks": ["DFT, from structures that the learned potential PET-MAD proposed. Each semilocal functional has its own relaxations, and any other method is a single point on those of r²SCAN+rVV10. The gap counts a defect's level. The nearest checks against measurements follow. The HSE06 gap, against a film of Hf0.5Zr0.5O2: 6% too high on 1 value (mark 10%). This met our marks."], "agreement": {"margin": 0.03, "all methods": {"on_each_pair's_order": {"agree": 1, "disagree": 3, "too_close_to_tell": 24}}, "PBEsol against r²SCAN+rVV10": {"on_each_pair's_order": {"agree": 12, "disagree": 0, "too_close_to_tell": 16}, "mean_difference": -0.4, "mean_absolute_difference_as_percent_of_the_mean_size": 11.7}, "LDA against r²SCAN+rVV10": {"on_each_pair's_order": {"agree": 13, "disagree": 1, "too_close_to_tell": 14}, "mean_difference": -0.424, "mean_absolute_difference_as_percent_of_the_mean_size": 12.4}, "HSE06 against r²SCAN+rVV10": {"on_each_pair's_order": {"agree": 8, "disagree": 0, "too_close_to_tell": 20}, "mean_difference": 1.11, "mean_absolute_difference_as_percent_of_the_mean_size": 32.5}, "r²SCAN against r²SCAN+rVV10": {"on_each_pair's_order": {"agree": 6, "disagree": 0, "too_close_to_tell": 9}, "mean_difference": 0.035, "mean_absolute_difference_as_percent_of_the_mean_size": 1.0}}}, {"quantity": "the barrier to uniform reversal by the tetragonal structure, in meV per formula unit"}, {"quantity": "the barrier to uniform reversal across the cation planes, in meV per formula unit"}, {"quantity": "the barrier on the lowest free path found, in meV per formula unit"}, {"quantity": "the polarisation that reverses by the tetragonal structure, in μC/cm²", "methods_and_checks": ["DFT, from structures that the learned potential PET-MAD proposed. Each semilocal functional has its own relaxations, and any other method is a single point on those of r²SCAN+rVV10. The nearest checks against measurements follow, for r²SCAN+rVV10. The polarisation by the tetragonal route, against spontaneous ones inferred from Y-doped HfO2 films: 12% off on 3 values (mark 20%). This met our marks. That polarisation, against √3 times the remanent one of (111) HfO2 films with Ce, Y or Zr: 2.1 times as large on 5 values (mark 20%); the changes are 46% off; 2 of 2 go the right way. This missed our marks. A remanent value counts only the part of a film that is polar and switches."]}, {"quantity": "the polarisation that reverses across the cation planes, in μC/cm²", "methods_and_checks": ["DFT, from structures that the learned potential PET-MAD proposed. Each semilocal functional has its own relaxations, and any other method is a single point on those of r²SCAN+rVV10. The nearest checks against measurements follow, for r²SCAN+rVV10. The polarisation by the tetragonal route, against spontaneous ones inferred from Y-doped HfO2 films: 12% off on 3 values (mark 20%). This met our marks. That polarisation, against √3 times the remanent one of (111) HfO2 films with Ce, Y or Zr: 2.1 times as large on 5 values (mark 20%); the changes are 46% off; 2 of 2 go the right way. This missed our marks. A remanent value counts only the part of a film that is polar and switches."], "agreement": {"margin": 0.3, "all methods": {"on_each_pair's_order": {"agree": 23, "disagree": 0, "too_close_to_tell": 5}}, "PBEsol against r²SCAN+rVV10": {"on_each_pair's_order": {"agree": 25, "disagree": 0, "too_close_to_tell": 3}, "mean_difference": -0.312, "mean_absolute_difference_as_percent_of_the_mean_size": 0.8}, "LDA against r²SCAN+rVV10": {"on_each_pair's_order": {"agree": 24, "disagree": 0, "too_close_to_tell": 4}, "mean_difference": -1.67, "mean_absolute_difference_as_percent_of_the_mean_size": 2.4}, "r²SCAN against r²SCAN+rVV10": {"on_each_pair's_order": {"agree": 6, "disagree": 0, "too_close_to_tell": 4}, "mean_difference": 1.92, "mean_absolute_difference_as_percent_of_the_mean_size": 2.8}}}]}